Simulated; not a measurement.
{"formula": "CaMn4Ga8", "space_group": "I4/mmm", "property": "Bader charges", "method": {"name": "r²SCAN, with Bader's analysis of the density", "program": "our DFT code", "known_error": "In our tests on over 100 crystals, our DFT code's and VASP's mean charges of an element differed by 0.01 e in the median, and by about 0.3 e at most, in perchlorates, where our DFT code's match a calculation with all the electrons."}, "notes": ["Sites are numbered by element in the order of the structure's list, and are given only where an element's atoms differ by 0.05 e or more.", "A range is over the atoms of one site, which the magnetic order or its distortion makes unlike.", "A Bader charge is not an oxidation state: in a salt it's usually smaller, and in an alloy it also counts how the atoms share the space.", "Our own script averages the atoms' charges, and gives any maximum of the density on a bond between two like atoms of a non-metal or metalloid to those atoms.", "Electrons between the atoms, as in an electride, count as an atom's unless the density has a maximum there.", "The remaining notes are on the crystal's structure and ground state.", "r²SCAN can give a metal moments that are too large, or that the real one lacks, and can choose the wrong order."], "caution": "The crystal's structure or ground state is in some doubt; see the notes after the results.", "values": {"mean_charges_e": {"Ca": 1.36, "Mn": 0.24, "Ga": -0.29}, "charges_of_unlike_sites_e": {"Ga1": {"from": -0.28, "to": -0.22}, "Ga2": -0.32}, "mean_basin_volumes_Å3": {"Ca": 13.6, "Mn": 13.5, "Ga": 17.9}}, "structure": {"cell": {"a": 8.889, "c": 5.336}, "sites": [["Ca", "2a", 0, 0, 0], ["Mn", "8f", 0.25, 0.25, 0.25], ["Ga", "8i", 0.3382, 0, 0], ["Ga", "8j", 0.2641, 0.5, 0]], "relaxed_in": "r²SCAN", "starting_structure": "a calculated one from the Alexandria database"}, "ground_state": {"method": "r²SCAN", "program": "our DFT code", "energy_above_hull_meV_per_atom": 52, "magnetic_order": "antiferromagnetic"}, "notes_on_the_results": {"notes": ["The remaining notes are on the crystal's structure and ground state.", "A non-collinear magnetic order, of which none was calculated, is likely to be lower.", "In its magnetic order, a distortion strains the crystal by up to 0.2% and shifts atoms by up to 0.05 Å, which is averaged out in the structure that is given."]}, "run_times": {"this_property": ["Our DFT code, r²SCAN single point with Bader charges (26 atoms, 243 k-points, spin-polarised): 4.8 min on 16 vCPUs (AMD EPYC)."]}}